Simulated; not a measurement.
{"formula": "Cu2GeO3", "space_group": "Imm2", "property": "Seebeck coefficient against doping and temperature", "of": {"carriers": "electrons"}, "method": {"name": "Boltzmann equation at a constant relaxation time, on HSE06's bands with spin–orbit coupling, as our own script fitted them to its levels and r²SCAN's", "program": "The DFT code and BoltzTraP2 26.3.1", "known_error": "In our tests on five undoped semimetals at 300 K, it had the wrong sign in two, and missed the measured coefficients by 8 to 79 μV/K, while it gave another, Fe₂VAl, a false gap of about 1 eV. In later tests with the DFT code on ScAs and WSi₂, whose bands overlap by over 1 eV, it had the right signs, and missed their small coefficients by up to 7 μV/K. In our tests on 16 doped crystals with gaps under 1 eV in r²SCAN, it missed 66 measured coefficients by 20 μV/K in the median, and nine in ten by under 70."}, "notes": ["BoltzTraP2 interpolated the bands from 183 k-points that symmetry leaves distinct, and misses further points near the edges by about 1 meV.", "Each mass is that of one parabolic band with as many electrons and the same conductivity or Seebeck coefficient.", "The values without an axis are for grains of all orientations side by side.", "While one sign of carrier conducts, the coefficient depends on how the relaxation time changes with energy, and not on its length. The second set of values has scattering in proportion to the density of states, which in doped crystals missed measurements by more, nearly always falling short, and sometimes had the wrong sign.", "The highest power factor is sought among the dopings of 10¹⁷ to 10²¹ per cm³ that give the coefficient the carriers' own sign, and leave the Fermi level within 0.5 eV of the gap.", "Doping only moves the Fermi level in the static crystal's bands, which is crude at 10²¹ per cm³. Phonon drag and polarons are left out, and whether the crystal can be so doped or so heated isn't calculated.", "The remaining notes are on the crystal's structure and ground state.", "r²SCAN binds monovalent Cu in oxides too weakly against divalent Cu and the metal, by about 0.1 eV for each Cu atom in our test against measurement. So it makes Cu₂O unstable against CuO and Cu, though the real one is stable.", "r²SCAN puts Cu's and Ag's filled d levels too high, so such a compound's gap is typically 0.8 to 1.5 eV too narrow, and can close."], "caution": "Some of these results are doubtful; see the notes after them.", "values": {"net_doping_per_cm3": [1e+18, 1e+19, 1e+20, 1e+21], "seebeck_coefficient_microvolt_per_K": {"300 K": [-383, -194, -59, null], "600 K": [-473, -278, -111, null], "900 K": [-527, -332, -152, null]}, "seebeck_coefficient_with_scattering_by_density_of_states_microvolt_per_K": {"300 K": [-334, -152, -35, null], "600 K": [-422, -230, -72, null], "900 K": [-474, -279, -106, null]}, "seebeck_coefficient_by_axis_microvolt_per_K": {"a": {"300 K": [-384, -194, -58, null], "600 K": [-472, -277, -109, null], "900 K": [-525, -329, -150, null]}, "b": {"300 K": [-383, -194, -60, null], "600 K": [-474, -279, -112, null], "900 K": [-528, -332, -153, null]}, "c": {"300 K": [-382, -194, -61, null], "600 K": [-474, -280, -113, null], "900 K": [-529, -334, -155, null]}}, "conductivity_over_relaxation_time_1e18_per_ohm_m_s": {"300 K": [0.066, 0.65, 6.0, null], "600 K": [0.063, 0.63, 5.9, null], "900 K": [0.061, 0.6, 5.7, null]}, "conductivity_over_relaxation_time_by_axis_1e18_per_ohm_m_s": {"a": {"300 K": [0.08, 0.8, 7.2, null], "600 K": [0.076, 0.76, 7.0, null], "900 K": [0.073, 0.72, 6.8, null]}, "b": {"300 K": [0.064, 0.63, 5.9, null], "600 K": [0.061, 0.61, 5.8, null], "900 K": [0.059, 0.59, 5.6, null]}, "c": {"300 K": [0.054, 0.53, 5.0, null], "600 K": [0.052, 0.51, 4.9, null], "900 K": [0.05, 0.5, 4.8, null]}}, "undoped_seebeck_coefficient_microvolt_per_K": {"900 K": -644}, "undoped_seebeck_coefficient_with_scattering_by_density_of_states_microvolt_per_K": {"900 K": -717}, "undoped_seebeck_coefficient_by_axis_microvolt_per_K": {"a": {"900 K": -631}, "b": {"900 K": -698}, "c": {"900 K": -602}}, "undoped_conductivity_over_relaxation_time_1e18_per_ohm_m_s": {"900 K": 0.0037}, "undoped_conductivity_over_relaxation_time_by_axis_1e18_per_ohm_m_s": {"a": {"900 K": 0.0044}, "b": {"900 K": 0.0035}, "c": {"900 K": 0.0031}}, "undoped_carriers_of_each_sign_per_cm3": {"900 K": 5.7e+16}, "fermi_level_above_the_conduction_band_bottom_eV": {"300 K": [-0.05, 0.02, 0.17, null], "600 K": [-0.16, -0.03, 0.16, null], "900 K": [-0.28, -0.1, 0.14, null]}, "conductivity_mass_in_electron_masses": {"300 K": [0.43, 0.43, 0.47, null], "600 K": [0.45, 0.45, 0.48, null], "900 K": [0.47, 0.47, 0.49, null]}, "seebeck_mass_in_electron_masses": {"300 K": [0.42, 0.42, 0.43, null], "600 K": [0.43, 0.43, 0.44, null], "900 K": [0.44, 0.44, 0.45, null]}, "highest_power_factor_over_relaxation_time_1e10_W_per_m_K2_s": {"300 K": 2.7, "600 K": 7.4, "900 K": 13}, "doping_at_that_power_factor_per_cm3": {"300 K": 2e+19, "600 K": 7e+19, "900 K": 1e+20}, "seebeck_coefficient_at_that_power_factor_microvolt_per_K": {"300 K": -134, "600 K": -132, "900 K": -132}, "gap_of_these_bands_eV": 1.3}, "structure": {"cell": {"a": 2.997, "b": 10.918, "c": 4.344}, "sites": [["Cu", "4d", 0, 0.28, 0], ["Ge", "2a", 0, 0, 0.032], ["O", "2b", 0, 0.5, 0.3044], ["O", "4d", 0, 0.1342, 0.254]], "relaxed_in": "r²SCAN", "starting_structure": "a calculated one from the Open Quantum Materials Database"}, "ground_state": {"method": "r²SCAN", "program": "dft", "energy_above_hull_meV_per_atom": 200, "magnetic_order": "none"}, "notes_on_the_results": {"notes": ["The bands are r²SCAN's, corrected by a fit to HSE06's own levels at 76 k-points. Near the edges the fit misses a point that is left out of it by about 9 meV, on average.", "The bands have a gap of 1.30 eV, against next to no gap or overlap in r²SCAN with spin–orbit coupling.", "Within 0.3 eV of their bottom, the conduction bands have minima at Γ (one valley).", "If the real crystal has a gap, even HSE06 may leave it too narrow or closed, since the structure was relaxed without one, which can move the bonds that set it.", "The undoped values hang on the gap, and the coefficient above all on the assumption that electrons and holes have the same relaxation time. At 900 K they hold only for a perfect crystal, since a real one's defects can outnumber so few carriers. At 300 and 600 K the gap is too wide for the sums to give them.", "A null Seebeck coefficient at one doping is where the Fermi level would lie over 0.5 eV beyond the gap, which wasn't calculated.", "The remaining notes are on the crystal's structure and ground state.", "Another structure of this formula, one built by analogy in space group P2_12_12_1, lies 30 meV per atom below the crystal."]}, "run_times": {"this_property": ["r²SCAN+SOC single point with band energies, 7 runs (6 atoms, 768 k-points): from 9 s (bands at 4 k-points) to 19 s (bands at 87 k-points) on 16 vCPUs (AMD EPYC), summing to 1.7 min.", "Gaussian-process model of a hybrid's correction to the bands, 4 runs: 1 to 3 s each on 4 vCPUs (AMD EPYC), summing to 7 s.", "HSE06+SOC single point with band energies, 3 runs (6 atoms, 100 k-points, light settings): from 41 s to 59 s (both of those: bands at 15 k-points) on 16 vCPUs (AMD EPYC), summing to 2.6 min.", "BoltzTraP2, band interpolation and Boltzmann transport (6 atoms, 10 bands, 183 irreducible k-points): 9 s on 4 vCPUs (AMD EPYC).", "BoltzTraP2, band interpolation and search for valleys (6 atoms, 10 bands, 183 irreducible k-points): 6 s on 4 vCPUs (AMD EPYC).", "Together these used 70 vCPU-minutes."]}}